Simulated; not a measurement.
{"formula": "Pd5Ga3", "space_group": "Pbam", "property": "relaxed structure and formation energy", "method": {"name": "r²SCAN", "program": "dft", "known_error": "On alloys and other crystals with few anions or none in our tests, it missed measured formation enthalpies by 0.05 eV per atom and volumes by 1.5% on average. Its competing phases and elements may have used one too. Put on one zero, their energies agreed within 0.13 meV per atom in nine of ten, but about one magnetic run in fifty ended in another state."}, "notes": ["A learned potential took the relaxation's first steps, and DFT finished it. No distortion of lower symmetry was looked for, except any that an order of spins or orbitals brings, so the crystal may be unstable against one.", "The hull is built from a list of measured and predicted phases of these elements, in the same method. Most of those were relaxed by a learned potential and then loosely by DFT, which in a few left the potential's cell as it was.", "In our tests the cohesive energies of 22 transition metals missed by 0.4 eV per atom on average, and a compound carries its elements' errors in proportion.", "The states at the Fermi level are averaged over about 0.1 eV.", "A label such as Pd1 counts that element's sites, in the structure's order."], "caution": "Some of these results are doubtful; see the notes after them.", "values": {"formation_energy_eV_per_atom": -0.635, "energy_above_hull_meV_per_atom": 13, "cohesive_energy_eV_per_atom": 4.26, "band_gap_eV": 0.0, "states_at_fermi_level_per_eV_per_atom": 0.39, "unenhanced_sommerfeld_coefficient_mJ_per_K2_per_mol_of_atoms": 0.92, "density_g_per_cm3": 10.57, "volume_Å3_per_atom": 14.56, "magnetic_order": "none", "dimensions_of_bonding": 3, "is_polar": false, "nearest_neighbours_Å": {"Pd–Ga": 2.51}, "neighbours": {"Pd1": "6 Ga (4 at 2.67 and 2 at 2.73 Å) and 6 Pd (4 at 2.86 and 2 at 2.90 Å)", "Pd2": "5 Ga (1 at 2.51, 2 at 2.60 and 2 at 2.76 Å) and 7 Pd at 2.76 to 2.91 Å", "Pd3": "6 Ga at 2.52 to 2.96 Å and 7 Pd at 2.86 to 3.02 Å", "Ga1": "8 Pd (2 at 2.51, 4 at 2.52 and 2 at 2.73 Å) [cube]", "Ga2": "10 Pd at 2.57 to 2.96 Å"}, "shortest_distances_of_other_pairs_Å": {"Ga–Ga": 3.17}, "lowest_mixture_of_other_formulas": [{"formula": "Pd2Ga", "space_group": "Pnma", "share_of_atoms": 0.75, "formation_energy_eV_per_atom": -0.645, "structure_is_from": "the Materials Project"}, {"formula": "PdGa", "space_group": "P2_13", "share_of_atoms": 0.25, "formation_energy_eV_per_atom": -0.656, "structure_is_from": "the Materials Project"}], "energy_above_that_mixture_meV_per_atom": 13}, "measured": ["Measured: volume 14.35 Å³/atom (diffraction)."], "structure": {"cell": {"a": 5.463, "b": 10.586, "c": 4.029}, "sites": [["Pd", "2a", 0, 0, 0], ["Pd", "4g", 0.0987, 0.2688, 0], ["Pd", "4h", 0.1878, 0.6046, 0.5], ["Ga", "2c", 0, 0.5, 0], ["Ga", "4h", 0.1514, 0.8541, 0.5]], "relaxed_in": "r²SCAN", "before_relaxation": {"source": "a calculated one from the Materials Project", "space_group": "Pbam", "cell": {"a": 5.474, "b": 10.634, "c": 4.015}, "sites": [["Pd", "2a", 0, 0, 0], ["Pd", "4g", 0.091, 0.2685, 0], ["Pd", "4h", 0.1919, 0.6044, 0.5], ["Ga", "2c", 0, 0.5, 0], ["Ga", "4h", 0.1554, 0.8539, 0.5]]}}, "notes_on_the_results": {"notes": ["The formation energy is relative to fcc Pd (ferromagnetic in r²SCAN, unlike the real metal; the moments lower it by about 10 meV per atom) and α-Ga.", "Learned potentials relaxed some other structures of this formula and put them higher, and DFT didn't calculate them, so one may still be lower. The nearest is in space group Cmmm, and is estimated to lie about 15 meV per atom higher.", "The relaxed crystal is itself among the listed phases, one from the Materials Project, and the Materials Project or the COD lists a sample in its space group.", "No lower state came from starting with parallel spins."]}, "run_times": {"relaxation_and_ground_state": ["r²SCAN single point, 2 runs (16 atoms): 17 s (140 k-points, light settings) and 32 s (48 k-points, spin-polarised) on 4 vCPUs.", "r²SCAN single point, 3 runs (16 atoms): from 10 s (140 k-points, spin-polarised, light settings) to 12 s (378 k-points) on 16 vCPUs (AMD EPYC), summing to 34 s.", "r²SCAN relaxation (16 atoms, 180 k-points, 5 steps): 15 s on 16 vCPUs (AMD EPYC).", "r²SCAN single point with band energies (16 atoms, 192 k-points, bands at 183 k-points): 20 s on 16 vCPUs (AMD EPYC).", "Together these used 22 vCPU-minutes."]}}